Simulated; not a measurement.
{"material": "amorphous Pr₀.₆Al₀.₄O₁.₅ on GaN", "family": "amorphous insulators on GaN and silicon carbide", "design": {"channel": "GaN", "host": "Pr", "guest": "Al", "share": 0.4, "nitrogen": 0}, "what": "one cell of amorphous Pr₀.₆Al₀.₄O₁.₅", "formula": "Al16Pr24O60", "method": "Quenched from the melt with the learned potential PET-MAD, which also gave the vibrations, and relaxed with its cell in r²SCAN (our DFT code). The gap with vibrations is from one snapshot, so its difference from the gap at rest is noisy. A gap is at Γ. It passes over one filled level for every 20 anions, and up to as many empty ones that are spread over fewer than ten atoms. The optical permittivity is from r²SCAN in VASP.", "check_against_measurements": {"summary": "Barriers for holes were compared with 18 photoemission values from three groups, mostly of simple oxides on GaN. A change of insulator within one group's values was 0.63 eV off, against 1.03 eV for predicting no change, but among the metal oxides alone it was hardly better than predicting no change. Barriers for electrons failed the same check (1.6 eV off, no better than no change), and oxynitrides, the interface's own dipole and the other properties are unchecked.", "properties": {"barrier for holes": {"bar": "missed, with an error in a change of 0.63 eV, where 0.5 was allowed and predicting no change gives 1.03", "least_change_taken_as_resolved": "0.65 eV"}}, "failed": {"barrier for electrons": "an error in a change of 1.63 eV, against a bar of 0.50 and 1.60 for predicting no change"}}, "known_limit": "Against 12 measured cases on GaN and SiC, ten of this method's conduction edges were within about 0.8 eV, as often high as low. MgO's was about 3 eV too low, and that of an oxide of Al and Ti 1.5 eV too high. So a change in the barrier for electrons between insulators was no better than predicting none. Where our DFT code holds a lanthanide's 4f shell in the core, it uses pslibrary's PAW files with an added f projector. That projector was set by agreement with VASP, so a repeat in VASP isn't wholly independent.", "caveats": ["The learned potential treated Pr as La. DFT has Pr with its 4f shell in the core, so the edges leave out any 4f levels.", "By our own rule, a cell is partly crystallised if its cations' strongest Bragg peak is over half a perfect crystal's. Glassy ones have 0.15 to 0.4 of it, and some lie between.", "The hybrid's gaps of these glasses can miss those of real films by about 2 eV either way. Silica's is 9.9 eV against a measured 8.9 (Afanas'ev and Stesmans, 2000), and MgO's barriers on GaN are 2.3 eV for holes and 0.1 for electrons, against a measured 1.2 and 2.8 (Supardan and colleagues, 2019)."], "quench_ps": 13.8, "partly_crystallised": false, "density_g_cm3": 5.101, "optical_permittivity_zz": 3.496, "gap_ev": {"r2scan": 3.983, "hse06": 4.942, "dielectric_dependent_pbe0": 5.993, "dielectric_dependent_pbe0_with_vibrations": 5.809}, "cations": {"Al": {"anions_around": 4.0, "median_bond_angstrom": 1.762}, "Pr": {"anions_around": 6.625, "median_bond_angstrom": 2.465}}, "largest_force_left_ev_angstrom": 0.025, "structure_from_learned_potential": {"lattice_angstrom": [[11.671, 0.0, 0.0], [0.0, 11.671, 0.0], [0.0, 0.0, 11.671]], "sites_fractional": [["O", 0.423, 0.6984, 0.0029], ["Al", 0.0347, 0.5891, 0.2034], ["Pr", 0.442, 0.8052, 0.4052], ["Al", 0.054, 0.3136, 0.1035], ["O", 0.5085, 0.6854, 0.2337], ["O", 0.1357, 0.0245, 0.0859], ["O", 0.8679, 0.5274, 0.7883], ["Al", 0.2189, 0.5982, 0.4389], ["Al", 0.2331, 0.6869, 0.6899], ["Pr", 0.4994, 0.1729, 0.3101], ["O", 0.3215, 0.4925, 0.0543], ["O", 0.3748, 0.717, 0.7259], ["Al", 0.4399, 0.0774, 0.5717], ["Pr", 0.7478, 0.2904, 0.4781], ["O", 0.7735, 0.1979, 0.6826], ["O", 0.8429, 0.3389, 0.2906], ["O", 0.917, 0.938, 0.1439], ["O", 0.3251, 0.1151, 0.9105], ["Pr", 0.8775, 0.1385, 0.2345], ["O", 0.7224, 0.4969, 0.4077], ["Pr", 0.3086, 0.6493, 0.1664], ["Al", 0.6526, 0.1114, 0.703], ["O", 0.9375, 0.6596, 0.6017], ["O", 0.8707, 0.9907, 0.9004], ["O", 0.5887, 0.1071, 0.5634], ["Pr", 0.8798, 0.2107, 0.8862], ["O", 0.5581, 0.1477, 0.8121], ["Pr", 0.0309, 0.4654, 0.6893], ["O", 0.2797, 0.8438, 0.2547], ["Al", 0.7994, 0.4823, 0.2742], ["O", 0.9027, 0.5896, 0.2773], ["O", 0.5261, 0.1822, 0.0873], ["Pr", 0.6685, 0.4578, 0.7716], ["O", 0.3576, 0.5976, 0.382], ["O", 0.5913, 0.5723, 0.8998], ["O", 0.6955, 0.1387, 0.3331], ["O", 0.4654, 0.8977, 0.8512], ["Al", 0.2051, 0.091, 0.4614], ["O", 0.1433, 0.2253, 0.489], ["O", 0.6896, 0.9634, 0.7298], ["O", 0.9018, 0.8449, 0.4112], ["Pr", 0.278, 0.956, 0.7525], ["Pr", 0.5697, 0.027, 0.981], ["O", 0.3732, 0.1682, 0.6776], ["Pr", 0.0402, 0.8378, 0.5695], ["O", 0.4806, 0.4616, 0.6806], ["Al", 0.1683, 0.1029, 0.2106], ["O", 0.2064, 0.5514, 0.7476], ["O", 0.0831, 0.2264, 0.2285], ["Al", 0.8314, 0.9262, 0.7691], ["O", 0.4947, 0.3606, 0.2083], ["O", 0.3542, 0.1206, 0.4558], ["Pr", 0.7524, 0.9842, 0.4753], ["O", 0.2432, 0.8499, 0.9346], ["O", 0.5166, 0.332, 0.4502], ["O", 0.2092, 0.7091, 0.5397], ["O", 0.6943, 0.5068, 0.1703], ["O", 0.1592, 0.007, 0.579], ["O", 0.9009, 0.9688, 0.6416], ["Al", 0.8483, 0.6614, 0.7272], ["O", 0.1527, 0.2501, 0.0085], ["O", 0.4782, 0.965, 0.3072], ["O", 0.6998, 0.8633, 0.0281], ["O", 0.9325, 0.3614, 0.5364], ["O", 0.4253, 0.9303, 0.5966], ["Pr", 0.0551, 0.368, 0.3846], ["Pr", 0.366, 0.3604, 0.5731], ["Pr", 0.5542, 0.7949, 0.6997], ["Pr", 0.6194, 0.6813, 0.0659], ["O", 0.1306, 0.6243, 0.3184], ["Al", 0.3863, 0.8363, 0.9635], ["Pr", 0.0564, 0.8521, 0.2561], ["O", 0.3176, 0.1093, 0.2045], ["Al", 0.8119, 0.9609, 0.0398], ["O", 0.0672, 0.7074, 0.1138], ["Al", 0.4162, 0.199, 0.8198], ["O", 0.0129, 0.2876, 0.7657], ["O", 0.4282, 0.9229, 0.0774], ["Al", 0.3656, 0.96, 0.2055], ["Pr", 0.6772, 0.3115, 0.0927], ["O", 0.9145, 0.2727, 0.0703], ["Pr", 0.0554, 0.8504, 0.9331], ["O", 0.7225, 0.3268, 0.9114], ["O", 0.1873, 0.4662, 0.5026], ["O", 0.1078, 0.0371, 0.848], ["O", 0.7556, 0.0998, 0.0686], ["O", 0.1359, 0.0279, 0.3384], ["O", 0.8874, 0.1327, 0.4472], ["Pr", 0.7887, 0.6775, 0.4665], ["O", 0.4102, 0.3351, 0.8784], ["O", 0.0687, 0.4497, 0.1636], ["O", 0.8789, 0.7873, 0.801], ["Pr", 0.3549, 0.2998, 0.0681], ["Pr", 0.5314, 0.5004, 0.3286], ["Al", 0.1786, 0.1068, 0.9607], ["O", 0.1373, 0.7965, 0.74], ["Pr", 0.9971, 0.157, 0.6175], ["O", 0.7102, 0.6576, 0.666], ["O", 0.6326, 0.8093, 0.4855], ["Pr", 0.3848, 0.5398, 0.8621]]}, "structure_after_r2scan": {"lattice_angstrom": [[11.568, 0.124, 0.074], [0.124, 11.495, 0.128], [0.074, 0.128, 11.689]], "sites_fractional": [["O", 0.4282, 0.6975, 0.0081], ["Al", 0.0335, 0.5925, 0.2008], ["Pr", 0.4443, 0.8037, 0.4039], ["Al", 0.0483, 0.314, 0.1073], ["O", 0.509, 0.6883, 0.2369], ["O", 0.1408, 0.016, 0.0965], ["O", 0.8795, 0.5246, 0.7896], ["Al", 0.2142, 0.6009, 0.4329], ["Al", 0.2372, 0.6827, 0.6821], ["Pr", 0.4944, 0.1764, 0.3081], ["O", 0.3128, 0.4956, 0.0483], ["O", 0.3736, 0.7204, 0.7269], ["Al", 0.441, 0.0803, 0.5715], ["Pr", 0.7401, 0.2881, 0.4788], ["O", 0.7757, 0.1949, 0.6855], ["O", 0.8385, 0.3379, 0.2932], ["O", 0.9165, 0.9435, 0.1461], ["O", 0.3239, 0.1104, 0.9091], ["Pr", 0.8735, 0.1367, 0.2379], ["O", 0.7182, 0.4998, 0.4073], ["Pr", 0.312, 0.6498, 0.1684], ["Al", 0.6532, 0.11, 0.7051], ["O", 0.9488, 0.6606, 0.6024], ["O", 0.8674, 0.9928, 0.8997], ["O", 0.5918, 0.1096, 0.5658], ["Pr", 0.8811, 0.2102, 0.8891], ["O", 0.5565, 0.146, 0.8133], ["Pr", 0.0367, 0.4594, 0.6818], ["O", 0.2805, 0.8442, 0.2544], ["Al", 0.7968, 0.4839, 0.2746], ["O", 0.9025, 0.5886, 0.2811], ["O", 0.5222, 0.1829, 0.0898], ["Pr", 0.6767, 0.4648, 0.7684], ["O", 0.3554, 0.5914, 0.3791], ["O", 0.5941, 0.586, 0.8908], ["O", 0.6909, 0.1365, 0.3355], ["O", 0.4706, 0.8965, 0.8527], ["Al", 0.2057, 0.0912, 0.4645], ["O", 0.138, 0.2253, 0.4897], ["O", 0.69, 0.958, 0.7284], ["O", 0.9066, 0.8451, 0.4101], ["Pr", 0.2776, 0.9479, 0.7542], ["Pr", 0.569, 0.028, 0.9822], ["O", 0.3724, 0.1749, 0.6747], ["Pr", 0.0462, 0.8416, 0.5622], ["O", 0.4923, 0.467, 0.6813], ["Al", 0.1658, 0.1028, 0.2157], ["O", 0.2232, 0.5372, 0.7272], ["O", 0.0718, 0.2229, 0.2332], ["Al", 0.8327, 0.9241, 0.7712], ["O", 0.4863, 0.3641, 0.2037], ["O", 0.3545, 0.1198, 0.4545], ["Pr", 0.7524, 0.982, 0.4797], ["O", 0.2456, 0.8402, 0.9333], ["O", 0.5124, 0.3322, 0.4515], ["O", 0.2169, 0.7137, 0.532], ["O", 0.6939, 0.5079, 0.1681], ["O", 0.1613, 0.0083, 0.5856], ["O", 0.9028, 0.9645, 0.6419], ["Al", 0.8593, 0.6614, 0.7284], ["O", 0.1502, 0.2435, 0.0174], ["O", 0.4784, 0.9662, 0.3038], ["O", 0.701, 0.865, 0.0315], ["O", 0.9227, 0.365, 0.5403], ["O", 0.4285, 0.9304, 0.5971], ["Pr", 0.0434, 0.3649, 0.3839], ["Pr", 0.3638, 0.3734, 0.5815], ["Pr", 0.5575, 0.7933, 0.7007], ["Pr", 0.6214, 0.6824, 0.0652], ["O", 0.1294, 0.6386, 0.3113], ["Al", 0.3887, 0.8366, 0.9651], ["Pr", 0.0627, 0.8531, 0.2512], ["O", 0.3151, 0.1161, 0.2056], ["Al", 0.8119, 0.9637, 0.0425], ["O", 0.0623, 0.7102, 0.1053], ["Al", 0.4123, 0.1984, 0.8176], ["O", 0.0166, 0.2813, 0.7655], ["O", 0.4254, 0.9264, 0.0757], ["Al", 0.3651, 0.9629, 0.205], ["Pr", 0.6758, 0.3115, 0.0906], ["O", 0.9083, 0.2783, 0.0719], ["Pr", 0.0528, 0.842, 0.9296], ["O", 0.7196, 0.3276, 0.9077], ["O", 0.175, 0.4686, 0.4957], ["O", 0.1056, 0.0316, 0.8571], ["O", 0.7522, 0.1041, 0.0681], ["O", 0.1375, 0.0244, 0.3455], ["O", 0.8854, 0.1342, 0.4464], ["Pr", 0.7967, 0.6749, 0.4688], ["O", 0.4023, 0.3361, 0.8735], ["O", 0.068, 0.4487, 0.1695], ["O", 0.8823, 0.7838, 0.8089], ["Pr", 0.3497, 0.3005, 0.0627], ["Pr", 0.5312, 0.4988, 0.3263], ["Al", 0.1788, 0.0987, 0.9668], ["O", 0.137, 0.789, 0.7378], ["Pr", 0.9924, 0.1553, 0.6171], ["O", 0.721, 0.6598, 0.6665], ["O", 0.6355, 0.8054, 0.4843], ["Pr", 0.3893, 0.5443, 0.8629]]}, "run_times": ["r²SCAN and HSE06 on the channel's crystal in our DFT code (4 atoms): 11 s on 16 vCPUs (Intel Xeon).", "melt, quench and vibrations of the glass with PET-MAD, 6 runs (100 atoms): 1,958 to 5,308 s each on 4 vCPUs (AMD EPYC).", "r²SCAN relaxation of the glass in our DFT code, 6 runs (100 atoms): 185 to 759 s each on 16 vCPUs (AMD EPYC, Intel Xeon).", "levels of the glass in our DFT code, once with HSE06 and twice with dielectric-dependent PBE0, 6 runs (100 atoms): 222 to 476 s each on 16 vCPUs (AMD EPYC, Intel Xeon).", "melt and quench of the insulator on the channel with PET-MAD, 10 runs (282 atoms): 1,151 to 1,733 s each on 16 vCPUs (AMD EPYC).", "r²SCAN relaxation of the stack in our DFT code, 10 runs (372 atoms): 466 to 1,408 s each on 16 vCPUs (AMD EPYC, Intel Xeon)."]}